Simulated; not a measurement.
{"formula": "OsC4O4Cl2", "space_group": "C2/c", "property": "Mössbauer parameters", "of": {"nucleus": "189Os"}, "method": {"name": "r²SCAN+rVV10", "program": "dft", "known_error": "These runs use's own PAW data, which differ from the ground state's."}, "notes": ["The parameters are for atoms at rest. Velocities are for the γ ray of 36.2 keV. The coupling is eQVzz, for the ground level's tabulated quadrupole moment Q of +860 mb (Stone, IAEA, INDC(NDS)-0833, 2021).", "The isomer shift is against a source of ¹⁸⁹Ir, from the density at the nucleus by a straight line that is fitted to the measured shifts of 5 sites. So few sites, none of them in an alloy, make the known error itself unsure, and three of them are complex ions, which we calculated in salts of our own choice. We haven't compared this nucleus's calculated couplings with measured ones.", "Spin–orbit coupling is left out, which can move the gradients at and beside Os. In our tests it moved some heavy elements' by next to nothing, and Bi's in Bi₂Se₃ by over half.", "The remaining notes are on the crystal's structure and ground state.", "In a crystal of molecules, the gap in r²SCAN+rVV10 was typically 35 to 45% narrower than by G₀W₀ in our tests."], "values": {"sites": {"Os": {"isomer_shift_mm_per_s": -0.03, "quadrupole_coupling_mm_per_s": -11.3, "Vzz_1e21_V_per_m2": -15.9, "asymmetry": 0.2, "Vzz_axis": "towards a neighbouring C"}}}, "structure": {"cell": {"a": 6.549, "b": 10.159, "c": 11.418, "beta": 96.11}, "sites": [["Os", "4e", 0, 0.0703, 0.25], ["C", "8f", 0.0919, 0.2024, 0.1499], ["C", "8f", 0.2257, 0.4339, 0.6587], ["O", "8f", 0.0646, 0.4335, 0.6124], ["O", "8f", 0.1426, 0.2844, 0.0918], ["Cl", "8f", 0.1297, 0.8972, 0.1302]], "relaxed_in": "r²SCAN+rVV10", "starting_structure": "a measured one from the Crystallography Open Database"}, "ground_state": {"method": "r²SCAN+rVV10", "program": "dft", "energy_above_hull_meV_per_atom": 98, "magnetic_order": "none"}, "notes_on_the_results": {"notes": ["By Löwdin's projections in the DFT code, Os's d orbitals hold 6.66 electrons, and dxy + dx²−y² − (dxz + dyz)/2 − dz² is +0.04, with z along the axis of Vzz. These counts move charge from anions to cations, so they compare only between sites with like neighbours, and to about 0.03 electron. A positive imbalance makes Vzz more positive, but uneven p orbitals, which aren't counted, often outweigh it."]}, "run_times": {"this_property": ["r²SCAN+rVV10 single point with electric field gradients (22 atoms, 108 k-points): 46 s on 4 vCPUs (Intel Xeon).", "r²SCAN+rVV10 single point (22 atoms, 108 k-points): 16 s on 16 vCPUs (AMD EPYC).", "Together these used 7.3 vCPU-minutes."]}}